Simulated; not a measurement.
{"formula": "K2SrPuF8", "space_group": "I-4m2", "property": "Bader charges", "method": {"name": "r²SCAN+U (U = 1 eV on Pu), with Bader's analysis of the density", "program": "our DFT code", "known_error": "In our tests on over 100 crystals, our DFT code's and VASP's mean charges of an element differed by 0.01 e in the median, and by about 0.3 e at most, in perchlorates, where our DFT code's match a calculation with all the electrons."}, "notes": ["A Bader charge is not an oxidation state: in a salt it's usually smaller, and in an alloy it also counts how the atoms share the space.", "Our own script averages the atoms' charges, and gives any maximum of the density on a bond between two like atoms of a non-metal or metalloid to those atoms.", "The values leave out spin–orbit coupling.", "The remaining notes are on the crystal's structure and ground state.", "With spin–orbit coupling a gap in r²SCAN+U is usually too narrow, so it needn't be nearer the real one than the gap without.", "r²SCAN+U can choose the wrong magnetic order, or give one to a crystal that really has none."], "caution": "The crystal's structure or ground state is in some doubt; see the notes after the results.", "values": {"mean_charges_e": {"K": 0.89, "Sr": 1.74, "Pu": 2.79, "F": -0.79}, "mean_basin_volumes_Å3": {"K": 18.0, "Sr": 17.0, "Pu": 15.5, "F": 15.4}}, "structure": {"cell": {"a": 5.897, "c": 11.301}, "sites": [["K", "2a", 0, 0, 0], ["K", "2c", 0, 0.5, 0.25], ["Sr", "2b", 0, 0, 0.5], ["Pu", "2d", 0, 0.5, 0.75], ["F", "16j", 0.2143, 0.27, 0.6326]], "relaxed_in": "r²SCAN+U (U = 1 eV on Pu)", "starting_structure": "a calculated one from the Alexandria database"}, "ground_state": {"method": "r²SCAN+U", "program": "our DFT code", "energy_above_hull_meV_per_atom": 5, "magnetic_order": "ferromagnetic", "kind_of_order_is_decided_in_this_method": false}, "notes_on_the_results": {"notes": ["The basins leave out 3% of the cell, where the density is under 0.001 electrons per bohr³.", "The remaining notes are on the crystal's structure and ground state.", "The ground state's moments on plutonium are the spins alone, without the orbital moments that spin–orbit coupling brings. The real moments on plutonium, and their order, may be quite different, or they may vanish.", "The magnetic order is undecided, since the lowest states are too close to rank with confidence.", "An order of the f orbitals shifts atoms by up to 0.03 Å, which is averaged out in the structure that is given."]}, "run_times": {"this_property": ["Our DFT code, r²SCAN+U single point with Bader charges (12 atoms, 200 k-points, spin-polarised): 53 s on 16 vCPUs (Intel Xeon)."]}}